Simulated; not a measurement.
{"formula": "VIr3", "space_group": "Pmmn", "property": "plasma frequency and Fermi velocity", "method": {"name": "r²SCAN", "program": "The DFT code and BoltzTraP2 26.3.1", "known_error": "In our tests on 28 metals, its plasma frequencies missed the measured ones by 13% in the median and were mostly too high, most of all in the magnets Fe and FeSn, at 1.7 and 2.6 times the measured."}, "notes": ["BoltzTraP2 interpolated the bands from 2068 irreducible k-points. The sums over the Fermi surface are at 300 K, without spin–orbit coupling. The plasma frequency is Drude's, unscreened. All electrons are taken to have one mean free path λ, which isn't calculated. Correlations that make electrons heavier are left out."], "caution": "The crystal's structure or ground state is in some doubt; see the notes after the results.", "structure": {"origin_choice": 2, "cell": {"a": 4.317, "b": 5.429, "c": 4.712}, "sites": [["V", "2a", 0.25, 0.25, 0.1669], ["Ir", "2b", 0.25, 0.75, 0.1649], ["Ir", "4e", 0.25, 0.001, 0.6714]], "relaxed_in": "r²SCAN", "starting_structure": "a calculated one from the Alexandria database"}, "values": {"plasma_frequency_eV": 4.23, "rms_fermi_velocity_1e5_m_per_s": 4.04, "resistivity_times_mean_free_path_1e-16_ohm_m2": 12.0, "lowest_plasma_frequency_eV": 3.78, "highest_plasma_frequency_eV": 4.89, "resistivity_times_mean_free_path_along_best_axis_1e-16_ohm_m2": 8.92, "resistivity_times_mean_free_path_along_worst_axis_1e-16_ohm_m2": 15.1}, "ground_state": {"method": "r²SCAN", "program": "dft", "energy_above_hull_meV_per_atom": 57, "magnetic_order": "none"}, "notes_on_the_results": {"notes": ["The plasma frequency is 4.89 eV along c, 3.95 along b and 3.78 along a, with a root mean square of 4.23. On their own k-mesh, these sums have 0.58 states per eV and atom at the Fermi level.", "The resistivity times λ is 8.92 × 10⁻¹⁶ Ω m² along c, 13.9 along b and 15.1 along a, with a harmonic mean of 12.0.", "The remaining notes are on the crystal's structure and ground state.", "The crystal lies 57 meV per atom above another structure of this formula, one from the Materials Project in space group P6_3/mmc.", "Another structure of this formula, a measured one (COD 1538096) in space group Pm-3m, lies 38 meV per atom below the crystal."]}, "run_times": {"this_property": ["r²SCAN single point with band energies (8 atoms, 420 k-points, bands at 128 k-points): 31 s on 4 vCPUs (Intel Xeon).", "r²SCAN single point with band energies, 7 runs (8 atoms, 420 k-points): from 10 s (bands at 300 k-points) to 21 s (bands at 320 k-points) on 16 vCPUs (Intel Xeon), summing to 1.8 min.", "BoltzTraP2, band interpolation and Boltzmann transport, 4 runs (8 atoms, 8 bands): from 5 s (128 irreducible k-points) to 38 s (2,068 irreducible k-points) on 4 vCPUs (AMD EPYC), summing to 58 s.", "Together these used 35 vCPU-minutes."]}}